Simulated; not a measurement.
{"material": "LaIr₅ on AlN(000-1)", "family": "contacts to nitride semiconductors", "design": {"semiconductor": "AlN", "face": "(000-1)", "contact": "LaIr5"}, "name": "LaIr₅ on AlN(000-1)", "semiconductor": "AlN", "semiconductor_face": "(000-1)", "contact": "LaIr5", "contact_structure": "relaxed from COD 1523280", "contact_space_group": "P6/mmm", "spin": "none, so any magnetic order is left out", "terminating_element": null, "segregated_element": null, "method": "Periodic cells of alternating semiconductor and contact, each with two interfaces and its own orientation of the contact, which takes the strain. The learned potential PET-MAD chose each cell's endings and arrangement. Our DFT code then relaxed all but the semiconductor's middle in r²SCAN (PAW, 480 eV). A barrier joins r²SCAN's Fermi level to the bulk's HSE06 band edges through the electrostatic potential in that middle, with spin–orbit coupling in the valence edge. It is the named face's, and the interface energy is the mean of that face's and the opposite one's. The interface energy is against the bulk semiconductor and the strained contact, whose strain energy is the learned potential's, at the chemical potentials given, which are in the middle of any range that is left free, and against the pure element for any added atoms. That with no reservoir has each cell at the potentials that favour it least, of those that the two crystals allow. A relaxation has settled once its forces are under 0.12 eV/Å and the next step promises under 0.03 eV, or once they are under 0.35 eV/Å and two steps have gained under 0.03 eV.", "check_against_measurements": {"summary": "This method failed its comparison with measurements on such contacts. Against published electron barriers of 13 contacts on GaN and AlN, it was 1.16 eV off (root mean square), though studies of n-type and p-type layers differ by more than that among themselves. Within one study, the difference between two contacts was 1.00 eV off, which is worse than the 0.42 eV of predicting none. AlGaN₂, BN, most compounds and interface energies are unchecked. That comparison came before the search was made to favour stoichiometric faces, and a rerun of most of its cases was still worse than predicting none. The calculated gaps of GaN and AlN are 3.15 and 5.61 eV, against a measured 3.43 (Liu et al., MRS Proceedings) and 6.02 (Physical Review B 82, 075208, 2010). So these values are this method's, and aren't known to be a real contact's.", "properties": {}}, "notes": ["with one cell, the barrier is that of the arrangement found, and another search could give a different one", "on this polar face the barrier is rough, as the potential's slope in the semiconductor's middle is followed in a straight line to the face", "every interface is clean and at 0 K; the search lets the outer 3 to 4 Å of each crystal mix, which for a reactive metal can take up most or all of the contact, as that may be only 11 Å thick", "the search is short and can miss the lowest arrangement, and the barriers have no image lowering or band bending", "the k-mesh is shifted to leave out the zone's centre, so states at a band's very edge aren't sampled; a negative barrier means that the Fermi level lies in the band, and its size is rough", "VASP supplied the band edges' small steps from the k-mesh to the true extrema, and the spin–orbit shift", "in choosing the cells, any more or less N than a stoichiometric face has was priced at whichever end of the semiconductor's range of chemical potentials favours it least", "the search could add or remove outer atoms, so the element that meets the contact needn't be the one that usually ends this face"], "electron_barrier_eV": 2.87, "hole_barrier_eV": 2.74, "hse06_band_gap_eV": 5.61, "interface_energy_J_per_m2": 1.24, "interface_energy_with_no_reservoir_J_per_m2": 1.96, "values_are": "means over the cells", "cells_without_a_result": 0, "barrier_standard_error_eV": 0.27, "barrier_standard_error_is": "from the 0.27 eV by which such a contact's cells usually scatter", "chemical_potentials_against_the_elements_eV": {"Al": -1.63, "N": -1.63, "La": -0.94, "Ir": -0.19}, "cells": [{"contact_face": "(0001)", "contact_strains_percent": [0.5, 0.5], "area_angstrom2": 25.1, "formula": "Al27Ir18La6N27", "electron_barrier_eV": 2.87, "hole_barrier_eV": 2.74, "interface_energy_J_per_m2": 1.24, "rough_electron_barrier_at_the_opposite_face_eV": 3.3, "k_mesh": [6, 6, 1], "largest_force_eV_per_angstrom": 0.11, "relaxation_settled": true, "thickest_mixed_layer_angstrom": 0.0, "contact_atoms": 24, "contact_atoms_over_3.6_angstrom_from_the_semiconductors": 19, "structure_from_the_learned_potential": {"lattice_angstrom": [[4.659, 2.69, 0.0], [-4.659, 2.69, 0.0], [4.793, 1.414, 40.469]], "species": ["La", "Ir", "Ir", "La", "Ir", "Ir", "Ir", "Al", "Al", "Al", "N", "N", "N", "Al", "Al", "Al", "N", "N", "N", "Al", "Al", "Al", "N", "N", "N", "Al", "Al", "Al", "N", "N", "N", "Al", "Al", "Al", "N", "N", "N", "Al", "Al", "Al", "N", "N", "N", "Al", "Al", "Al", "N", "N", "N", "Al", "Al", "Al", "N", "N", "N", "Al", "Al", "Al", "N", "N", "N", "La", "La", "Ir", "Ir", "Ir", "Ir", "Ir", "La", "Ir", "Ir", "Ir", "Ir", "Ir", "La", "Ir", "Ir", "Ir"], "cartesian_positions_angstrom": [[-2.178, 1.914, -17.947], [-0.834, 4.272, -14.684], [0.768, 1.904, -14.65], [-2.332, 1.703, -14.273], [0.01, 0.324, -12.746], [2.33, 1.586, -12.537], [0.029, 3.042, -12.408], [-1.561, 2.713, -10.318], [1.576, 2.661, -10.263], [-0.017, 0.023, -10.274], [-1.574, 0.928, -9.685], [0.011, 3.587, -9.687], [-3.102, 3.568, -9.633], [-1.558, 0.908, -7.768], [0.0, 3.58, -7.755], [-3.101, 3.581, -7.738], [-0.007, -0.004, -7.193], [1.553, 2.691, -7.18], [-1.547, 2.69, -7.168], [-1.55, 2.686, -5.263], [-0.003, -0.005, -5.275], [1.554, 2.689, -5.268], [1.55, 0.891, -4.689], [-1.552, 0.891, -4.684], [0.001, 3.585, -4.683], [1.553, 0.897, -2.781], [-1.553, 0.897, -2.781], [0.0, 3.586, -2.781], [-1.553, 2.69, -2.193], [0.0, 0.0, -2.193], [1.553, 2.69, -2.193], [-1.553, 2.69, -0.294], [0.0, 0.0, -0.294], [1.553, 2.69, -0.294], [1.553, 0.897, 0.294], [-1.553, 0.897, 0.294], [0.0, 3.586, 0.294], [1.553, 0.897, 2.193], [-1.553, 0.897, 2.193], [0.0, 3.586, 2.193], [-1.553, 2.69, 2.781], [0.0, 0.0, 2.781], [1.553, 2.69, 2.781], [-1.553, 2.689, 4.676], [0.001, 0.0, 4.676], [1.554, 2.693, 4.677], [1.554, 0.899, 5.274], [-1.551, 0.896, 5.279], [-0.003, 3.586, 5.276], [3.107, 3.58, 7.17], [-0.005, 3.586, 7.167], [1.556, 0.899, 7.164], [0.01, -0.001, 7.773], [1.546, 2.694, 7.771], [-1.557, 2.68, 7.774], [1.512, 2.726, 9.652], [-4.6, 2.71, 9.654], [-1.558, 2.629, 9.656], [3.129, 3.548, 10.315], [-0.034, 3.586, 10.318], [1.576, 0.93, 10.322], [3.107, 1.794, 12.037], [-0.015, 1.827, 13.131], [-0.065, 4.549, 14.76], [2.273, 3.276, 14.494], [-2.429, 3.236, 14.741], [2.901, 2.093, 16.749], [-3.065, 1.688, 16.768], [-0.08, 1.894, 16.902], [-2.399, 3.251, 18.752], [2.321, 3.303, 19.117], [-0.063, 4.628, 18.764], [3.254, 1.355, 21.024], [-3.514, 2.354, 21.16], [0.118, 2.001, 20.712], [0.167, 4.537, 23.767], [4.89, 4.583, 23.728], [2.483, 5.932, 23.638]]}, "structure_relaxed_in_r2scan": {"lattice_angstrom": [[4.659, 2.69, 0.0], [-4.659, 2.69, 0.0], [4.935, 1.948, 40.757]], "species": ["La", "Ir", "Ir", "La", "Ir", "Ir", "Ir", "Al", "Al", "Al", "N", "N", "N", "Al", "Al", "Al", "N", "N", "N", "Al", "Al", "Al", "N", "N", "N", "Al", "Al", "Al", "N", "N", "N", "Al", "Al", "Al", "N", "N", "N", "Al", "Al", "Al", "N", "N", "N", "Al", "Al", "Al", "N", "N", "N", "Al", "Al", "Al", "N", "N", "N", "Al", "Al", "Al", "N", "N", "N", "La", "La", "Ir", "Ir", "Ir", "Ir", "Ir", "La", "Ir", "Ir", "Ir", "Ir", "Ir", "La", "Ir", "Ir", "Ir"], "cartesian_positions_angstrom": [[-2.638, 1.278, -17.795], [-1.401, 3.97, -14.69], [0.725, 1.189, -14.716], [-2.645, 1.222, -14.219], [-0.285, -0.122, -12.749], [1.99, 1.228, -12.417], [-0.348, 2.573, -12.667], [-1.45, 2.728, -10.301], [1.569, 2.723, -10.3], [0.022, 0.035, -10.289], [-1.541, 0.939, -9.682], [0.066, 3.635, -9.621], [-3.051, 3.608, -9.688], [-1.528, 0.929, -7.779], [0.042, 3.617, -7.746], [-3.064, 3.615, -7.769], [0.032, 0.039, -7.177], [1.591, 2.712, -7.163], [-1.52, 2.717, -7.168], [-1.536, 2.704, -5.272], [0.018, 0.02, -5.276], [1.574, 2.703, -5.27], [1.569, 0.91, -4.676], [-1.536, 0.911, -4.676], [0.017, 3.602, -4.682], [1.553, 0.897, -2.781], [-1.553, 0.897, -2.781], [0.0, 3.586, -2.781], [-1.553, 2.69, -2.193], [0.0, 0.0, -2.193], [1.553, 2.69, -2.193], [-1.553, 2.69, -0.294], [0.0, 0.0, -0.294], [1.553, 2.69, -0.294], [1.553, 0.897, 0.294], [-1.553, 0.897, 0.294], [0.0, 3.586, 0.294], [1.553, 0.897, 2.193], [-1.553, 0.897, 2.193], [0.0, 3.586, 2.193], [-1.553, 2.69, 2.781], [0.0, 0.0, 2.781], [1.553, 2.69, 2.781], [-1.551, 2.688, 4.68], [0.003, -0.001, 4.68], [1.555, 2.689, 4.68], [1.557, 0.896, 5.27], [-1.55, 0.894, 5.27], [0.001, 3.585, 5.27], [3.111, 3.579, 7.17], [-0.0, 3.585, 7.17], [1.561, 0.897, 7.17], [0.012, -0.002, 7.754], [1.552, 2.692, 7.754], [-1.551, 2.679, 7.755], [1.514, 2.719, 9.652], [-4.6, 2.708, 9.653], [-1.554, 2.628, 9.654], [3.126, 3.544, 10.284], [-0.031, 3.588, 10.283], [1.584, 0.922, 10.284], [3.114, 1.79, 12.049], [-0.014, 1.836, 13.321], [-0.038, 4.529, 14.867], [2.312, 3.234, 14.66], [-2.406, 3.223, 14.838], [2.922, 2.056, 16.878], [-3.005, 1.68, 16.916], [-0.052, 1.879, 17.051], [-2.396, 3.215, 18.976], [2.281, 3.207, 19.205], [-0.046, 4.558, 18.924], [3.322, 1.408, 21.275], [-3.455, 2.347, 21.298], [-0.051, 1.88, 20.695], [-0.045, 4.557, 23.922], [4.621, 4.567, 24.198], [2.281, 5.913, 23.736]]}}], "notes_on_the_results": {"notes": ["the search could add or remove atoms at the chemical potentials given, as if from a reservoir, and the interface energy includes what that gained; had the two crystals been their only source, with pure elements left over, the same cells would give 1.96 J/m², or less if those elements reacted in turn"]}, "run_times": ["structure search with the learned potential PET-MAD (78 atoms): 323 s on 16 vCPUs (Intel Xeon).", "r²SCAN relaxation in our DFT code (78 atoms): 224 s on 16 vCPUs (AMD EPYC).", "r²SCAN single point in our DFT code (78 atoms): 146 s on 16 vCPUs (AMD EPYC)."]}